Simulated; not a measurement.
{"formula": "Ca2CuAlO5", "space_group": "Ima2", "property": "lattice thermal conductivity", "of": {"temperature_K": 600}, "method": {"name": "the phonons' Boltzmann equation with three-phonon, four-phonon and isotope scattering but none by electrons or spins, and wave-like tunnelling between branches, on forces from r²SCAN", "program": "The DFT code, phono3py 4.13 and FourPhonon 1.3, with our own scripts for the force constants", "known_error": "In our test of r²SCAN near 300 K on 7 crystals with such strongly damped phonons, it was typically a factor of 1.4 from the measured value, and mostly too low. None of those was a metal or a magnet, or held hydrogen."}, "notes": ["The crystal is taken as perfectly ordered, and any mixing of its elements on one kind of site, as in a solid solution, would usually lower the conductivity, and greatly if their masses differ widely.", "The conductivity is a mean over directions, for the perfect lattice as it is at 0 K, whether or not that survives to this temperature.", "The force constants were fitted to the forces in 78 randomly displaced supercells, without the long-range forces of Born charges, which need a gap.", "The forces are those of the antiferromagnetic state that was calculated, at 0 K. Heat that the spins carry is left out, and so is their scattering of phonons. That scattering would lower the lattice's part, above all where the spins are disordered.", "In r²SCAN the crystal has no gap, or one of under 0.1 eV. Heat that electrons carry, which is most of a good metal's, is left out, and so is their scattering of phonons. In our test, InAs, InSb and black phosphorus, whose calculated gaps are under 0.1 eV, came within 13% of their measured conductivities. Cu, TiC and θ-TaN came within 15% of the lattice's part in published calculations that have that scattering, but W was 4 times as high. Al was about 2 to 3.5 times as high as published even without it. TiN, HfN, TaC and NbC, which were checked for their high values, were 4 to 9 times as high as published lattice parts.", "The strongest bonds set the cubic forces' share, which says little of a loosely held atom.", "The carriers' medians are weighted by the heat that each mode carries, and that of the free path needn't be the product of the other two. These medians follow whichever modes still carry the heat, so more scattering can raise them.", "Branches are counted from the lowest at each wavevector.", "The phonons' mesh has 378 wavevectors, and a listed mode's share of the heat is that of all its equivalent wavevectors together. The modes nearest Γ also stand for the longer waves that the mesh misses, so their shares, and those of the lowest frequencies, depend on the mesh.", "Tunnelling between branches is in the conductivity, and is left out of the shares of the heat and of the medians.", "An element's sites are numbered in the order in which the structure lists them.", "The heat capacity and the diffusivity too are the vibrations' alone.", "The supercells' electrons are smeared by 0.2 eV, which weakens any anomaly that comes from the Fermi surface.", "Wavevectors q are in the reciprocal axes of the conventional cell. After ≡ comes the shortest equivalent one.", "The remaining notes are on the crystal's structure and ground state.", "Without a U, r²SCAN can turn an insulating oxide or halide with moments into a metal.", "r²SCAN can give a metal moments that are too large, or that the real one lacks, and can choose the wrong order."], "caution": "Some of these results are doubtful; see the notes after them.", "structure": {"cell": {"a": 14.141, "b": 5.62, "c": 5.269}, "sites": [["Ca", "8c", 0.1068, 0.034, 0], ["Cu", "4a", 0, 0, 0.4895], ["Al", "4b", 0.25, 0.5813, 0.0393], ["O", "4b", 0.25, 0.6431, 0.3729], ["O", "8c", 0.0156, 0.7456, 0.2426], ["O", "8c", 0.1451, 0.0692, 0.4675]], "relaxed_in": "r²SCAN", "starting_structure": "a calculated one from the Alexandria database"}, "values": {"conductivity_W_per_m_K": 2.5, "conductivity_by_axis_W_per_m_K": {"a": 2.0, "b": 2.6, "c": 2.8}, "isotopically_pure_conductivity_W_per_m_K": 2.5, "conductivity_in_100_nm_grains_W_per_m_K": 2.2, "conductivity_by_axis_within_one_100_nm_grain_W_per_m_K": {"a": 1.9, "b": 2.3, "c": 2.5}, "frequency_below_which_heat_is_carried_in_100_nm_grains_cm-1": {"50%": 90, "90%": 463}, "percent_of_heat_by_the_lowest_three_branches_in_100_nm_grains": 67, "lattice_thermal_diffusivity_mm2_per_s": 0.75, "isochoric_heat_capacity_MJ_per_m3_K": 3.31, "heat_carriers": {"median_free_path_nm": 9.7, "median_speed_km_per_s": 3.8, "median_lifetime_ps": 2.2, "percent_of_heat_capacity_that_carries_half_the_heat": 0.56}, "frequency_below_which_heat_is_carried_cm-1": {"50%": 79, "90%": 424}, "percent_of_heat_by_frequency_cm-1": {"0 to 100": 62, "100 to 200": 17, "200 to 300": 8, "300 to 400": 3, "400 to 500": 4, "500 to 600": 6, "over 600": 1}, "percent_of_heat_by_branch": {"1": 22, "2": 25, "3": 25, "4": 2, "5": 1, "6": 1, "7 to 54": 25}, "modes_that_carry_the_most_heat": [{"branch": 3, "at": "q = (0, 1/7, 0)", "equivalent_wavevectors": 2, "frequency_cm-1": 66, "speed_km_per_s": 7.5, "lifetime_ps": 5.8, "percent_of_heat": 4.3}, {"branch": 3, "at": "q = (0, 0, 1/9)", "equivalent_wavevectors": 2, "frequency_cm-1": 53, "speed_km_per_s": 7.4, "lifetime_ps": 5.8, "percent_of_heat": 3.2}, {"branch": 2, "at": "q = (1/3, 1/7, 1/9)", "equivalent_wavevectors": 8, "frequency_cm-1": 58, "speed_km_per_s": 4.1, "lifetime_ps": 4.9, "percent_of_heat": 3.0}, {"branch": 1, "at": "q = (0, 1/7, 1/9)", "equivalent_wavevectors": 4, "frequency_cm-1": 47, "speed_km_per_s": 4.2, "lifetime_ps": 8.2, "percent_of_heat": 2.9}, {"branch": 3, "at": "q = (0, 1/7, 1/9)", "equivalent_wavevectors": 4, "frequency_cm-1": 84, "speed_km_per_s": 7.3, "lifetime_ps": 2.4, "percent_of_heat": 2.6}, {"branch": 3, "at": "q = (1/3, 1/7, 0)", "equivalent_wavevectors": 4, "frequency_cm-1": 90, "speed_km_per_s": 7.3, "lifetime_ps": 2.3, "percent_of_heat": 2.5}, {"branch": 1, "at": "q = (1/3, 0, 0)", "equivalent_wavevectors": 2, "frequency_cm-1": 33, "speed_km_per_s": 4.1, "lifetime_ps": 12, "percent_of_heat": 2.4}, {"branch": 3, "at": "q = (1/3, 0, 1/9)", "equivalent_wavevectors": 4, "frequency_cm-1": 77, "speed_km_per_s": 6.8, "lifetime_ps": 2.7, "percent_of_heat": 2.4}], "heat_capacity_weighted_anharmonic_linewidth_percent_of_frequency": 5.9, "cubic_forces_at_classical_thermal_displacements_percent_of_harmonic": 24, "four_phonon_percent_of_heat_carrying_phonons_scattering": 14, "tunnelling_percent_of_conductivity": 33}, "ground_state": {"method": "r²SCAN", "program": "dft", "energy_above_hull_meV_per_atom": 45, "magnetic_order": "antiferromagnetic"}, "notes_on_the_results": {"notes": ["The conductivity would be 12% higher without four-phonon scattering, and unchanged in the relaxation-time approximation.", "Our own correction for the longest sound waves, which phono3py's mesh samples poorly, gives 11% of the conductivity.", "The grains' walls are taken to scatter every phonon. The conductivity in grains includes 0.82 W/(m K) of tunnelling, which was calculated again with the walls' scattering added to the modes' widths. The values by axis within one grain include tunnelling.", "Tunnelling isn't calculated again for the mean values without four-phonon scattering and with one isotope of each element, but is held at 0.82 W/(m K).", "By the fitted force constants, the lowest optical mode at Γ is 137 cm⁻¹, moving the atoms mostly along c, with 74% of its kinetic energy on Ca and 25% on O (18% on O2); and the lowest mode of the waves that double the cell, at the zone-boundary point q = (0, 0, 1) ≡ (1, 0, 0), is 80 cm⁻¹, moving the atoms mostly along c, with 47% of its kinetic energy on Ca, 32% on Cu and 20% on O (18% on O2). A mode can be low because its atoms are heavy, so these shares needn't show which atom is held most loosely.", "At 600 K its phonons are strongly damped. Heat then also shifts their frequencies, which is left out, and can change the value by a third or more.", "A separate calculation of its harmonic spectrum, by frozen waves, found no imaginary mode at its own wavevectors."]}, "run_times": {"this_property": ["Drawing of randomly displaced supercells: 2 s on 4 vCPUs (AMD EPYC).", "r²SCAN single point, 82 runs (spin-polarised): from 21 s (54 atoms, 30 k-points) to 4.1 min (90 atoms, 60 k-points) on 16 vCPUs (AMD EPYC), summing to 1.8 h.", "phono3py and FourPhonon, phonon Boltzmann transport with three-phonon scattering and randomly sampled four-phonon processes, after a fit of force constants to given forces (18 atoms, 378 three-phonon q-points): 4.7 min on 16 vCPUs (AMD EPYC).", "Together these used 29 vCPU-hours."]}}